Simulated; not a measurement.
{"formula": "Sc4Ti3O12", "space_group": "P-1", "property": "electronic permittivity and Born charges", "method": {"name": "HSE06 perturbation theory, with the ions held, on the structure from r²SCAN", "program": "dft", "known_error": "In our tests of HSE06 on 19 crystals without moments, the electronic permittivity was typically 2% from the measured one, and at worst 35% too low."}, "notes": ["The indices and the reflectance, at normal incidence, hold well below the gap and above the vibrations, and the polarisability is by Clausius and Mossotti's relation. A single permittivity is a mean over directions, and the single index and the reflectance follow from the mean electronic permittivity. The principal indices are listed lowest first, and the birefringence is their spread.", "Tensors have x along a and y in the plane of a and b, and a Born tensor is that of the atom at its site's listed position, with a row for each direction of the field. An element's sites are numbered in the structure's order.", "The structure's stability wasn't tested in HSE06.", "The remaining notes are on the crystal's structure and ground state.", "In a wide-gap oxide of Ti, V, Nb, Ta, Mo or W, the gap in r²SCAN is typically 0 to 15% below the measured edge of absorption, by our tests."], "structure": {"cell": {"a": 5.874, "b": 6.027, "c": 12.067, "alpha": 99.55, "beta": 99.97, "gamma": 98.63}, "sites": [["Sc", "2i", 0.1133, 0.1363, 0.407], ["Sc", "2i", 0.1988, 0.3867, 0.683], ["Sc", "2i", 0.198, 0.3831, 0.1837], ["Sc", "2i", 0.3672, 0.6934, 0.9474], ["Ti", "2i", 0.1043, 0.1551, 0.9134], ["Ti", "2i", 0.3445, 0.6606, 0.4441], ["Ti", "2i", 0.492, 0.9877, 0.7395], ["O", "2i", 0.0694, 0.8259, 0.9634], ["O", "2i", 0.0828, 0.4086, 0.8403], ["O", "2i", 0.0824, 0.4205, 0.3406], ["O", "2i", 0.096, 0.8165, 0.4595], ["O", "2i", 0.1727, 0.0262, 0.2018], ["O", "2i", 0.1929, 0.0469, 0.6945], ["O", "2i", 0.3149, 0.4255, 0.0393], ["O", "2i", 0.3227, 0.4254, 0.5363], ["O", "2i", 0.4122, 0.0883, 0.9048], ["O", "2i", 0.4119, 0.6924, 0.2939], ["O", "2i", 0.4292, 0.6889, 0.7777], ["O", "2i", 0.4713, 0.1255, 0.4103]], "relaxed_in": "r²SCAN", "starting_structure": "a calculated one from the Materials Project"}, "values": {"electronic_permittivity": 4.82, "refractive_index": 2.19, "principal_refractive_indices": [2.156, 2.203, 2.225], "birefringence": 0.069, "reflectance_below_the_gap": 0.14, "electronic_polarisability_Å3_per_formula_unit": 27.3, "electronic_permittivity_tensor": [[4.91, -0.05, 0.03], [-0.05, 4.74, -0.12], [0.03, -0.12, 4.8]], "born_charges_e": [{"site": "Sc1", "mean": 3.97, "tensor": [[4.26, 0.43, 0.26], [0.25, 4.34, 0.01], [-0.08, 0.07, 3.31]]}, {"site": "Sc2", "mean": 3.94, "tensor": [[4.01, -0.24, -0.08], [0.35, 3.85, -0.23], [-0.49, -0.03, 3.95]]}, {"site": "Sc3", "mean": 3.85, "tensor": [[3.41, -0.27, -0.16], [-0.5, 3.57, 0.35], [-0.09, 0.24, 4.55]]}, {"site": "Sc4", "mean": 3.91, "tensor": [[4.26, -0.28, 0.41], [0.16, 3.9, -0.24], [0.13, -0.01, 3.58]]}, {"site": "Ti1", "mean": 5.16, "tensor": [[5.22, 0.92, 0.12], [0.51, 5.16, -0.27], [-0.07, -0.22, 5.09]]}, {"site": "Ti2", "mean": 5.05, "tensor": [[5.0, -0.54, 0.24], [-0.41, 4.83, -0.34], [0.79, 0.06, 5.32]]}, {"site": "Ti3", "mean": 5.75, "tensor": [[6.21, -0.55, -0.55], [-0.74, 5.46, -0.33], [-0.02, -1.15, 5.58]]}, {"site": "O1", "mean": -2.62, "tensor": [[-2.92, 0.09, 0.62], [-0.02, -2.37, 0.09], [0.72, 0.26, -2.56]]}, {"site": "O2", "mean": -2.65, "tensor": [[-1.98, 0.23, 0.05], [0.2, -3.38, 0.82], [-0.02, 0.65, -2.6]]}, {"site": "O3", "mean": -2.55, "tensor": [[-2.28, 0.14, -0.18], [0.1, -2.81, 0.07], [-0.26, -0.2, -2.55]]}, {"site": "O4", "mean": -2.63, "tensor": [[-3.49, 0.87, 0.2], [0.7, -2.57, -0.03], [0.12, 0.05, -1.81]]}, {"site": "O5", "mean": -2.76, "tensor": [[-3.43, -0.3, -1.11], [-0.24, -2.25, -0.38], [-1.38, -0.22, -2.61]]}, {"site": "O6", "mean": -2.74, "tensor": [[-3.84, 0.41, -0.88], [0.32, -2.49, -0.01], [-0.69, 0.08, -1.88]]}, {"site": "O7", "mean": -2.56, "tensor": [[-2.4, -0.35, -0.06], [-0.24, -2.39, 0.24], [0.14, 0.09, -2.88]]}, {"site": "O8", "mean": -2.57, "tensor": [[-2.48, -0.03, -0.01], [0.05, -2.68, 0.83], [0.14, 0.62, -2.56]]}, {"site": "O9", "mean": -2.59, "tensor": [[-3.26, 0.23, 0.21], [0.29, -1.8, -0.41], [0.45, -0.27, -2.71]]}, {"site": "O10", "mean": -2.62, "tensor": [[-1.92, -0.51, 0.48], [-0.4, -3.09, 0.49], [0.33, 0.34, -2.84]]}, {"site": "O11", "mean": -2.65, "tensor": [[-2.0, -0.25, 0.09], [-0.38, -3.49, 0.29], [0.06, 0.42, -2.45]]}, {"site": "O12", "mean": -2.7, "tensor": [[-2.36, 0, 0.35], [0.02, -1.79, -0.93], [0.2, -0.76, -3.93]]}]}, "ground_state": {"method": "r²SCAN", "program": "dft", "energy_above_hull_meV_per_atom": 11, "magnetic_order": "none"}, "run_times": {"this_property": ["HSE06 single point (38 atoms, 9 k-points): 21 s on 16 vCPUs (Intel Xeon).", "HSE06 DFPT permittivity and Born charges with their ground state (38 atoms, 9 k-points, further k-points of its own for the field's response): 3.0 min on 16 vCPUs (Intel Xeon).", "Together these used 53 vCPU-minutes."]}}